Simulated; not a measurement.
{"formula": "Ba2NdRuO6", "space_group": "Fm-3m", "property": "dielectric response", "method": {"name": "r²SCAN finite displacements for the vibrations and the Born charges, by forces and Berry phases, and HSE06 perturbation theory for the electronic permittivity, at 0 K, in its magnetic order and averaged over that order's domains", "program": "our DFT code", "known_error": "In our tests of this method on magnetic insulators in which HSE06 gave a value, most of them with a U, the electronic permittivity was typically 5% from the measured one (12 crystals, whose mean errors reached 10%), and the static one typically 7% (15, many measured at room temperature, whose mean errors reached 21%), but no tested crystal had 4f in the core or had a moment on a 4d or 5d metal."}, "notes": ["Perturbation theory here doesn't take r²SCAN with spin, so the electronic permittivity is HSE06's, on the same structure.", "The indices and the reflectance, at normal incidence, hold well below the gap and above the vibrations, and the polarisability is by Clausius and Mossotti's relation.", "Tensors have x along a and y in the plane of a and b, and a Born tensor is that of the atom at its site's listed position, with a row for each direction of the field.", "The listed frequencies are harmonic, at Γ and transverse, with each degenerate set given once, and a negative one is imaginary. Stability away from Γ wasn't calculated.", "The remaining notes are on the crystal's structure and ground state.", "Nd is calculated as trivalent, with its 4f electrons held in the core, so their moment and levels are left out. Its PAW file is pslibrary's, regenerated with an added f projector that was set by agreement with VASP.", "r²SCAN can choose the wrong magnetic order, or give one to a crystal that really has none."], "caution": "Some of these results are doubtful; see the notes after them.", "values": {"static_permittivity": null, "electronic_permittivity": 5.02, "ionic_permittivity": null, "refractive_index": 2.24, "principal_refractive_indices": [2.24, 2.24, 2.24], "birefringence": 0.0, "reflectance_below_the_gap": 0.147, "electronic_polarisability_Å3_per_formula_unit": 21.1, "static_permittivity_tensor": null, "electronic_permittivity_tensor": [[5.02, 0, 0], [0, 5.02, 0], [0, 0, 5.02]], "born_charges_e": [{"site": "Ba", "mean": 2.72}, {"site": "Nd", "mean": 5.59}, {"site": "Ru", "mean": 6.17}, {"site": "O", "mean": -2.86, "tensor": [[-5.05, 0, 0], [0, -1.77, 0], [0, 0, -1.77]]}], "infrared_active_frequencies_cm-1": [88, 189, 342, 534], "permittivity_that_each_adds": null, "other_optical_frequencies_cm-1": [-79, 87, 229, 350, 574, 775], "highest_polar_longitudinal_frequency_cm-1": 724}, "structure": {"cell": {"a": 8.516}, "sites": [["Ba", "8c", 0.25, 0.25, 0.25], ["Nd", "4a", 0, 0, 0], ["Ru", "4b", 0.5, 0.5, 0.5], ["O", "24e", 0.2708, 0, 0]], "relaxed_in": "r²SCAN", "starting_structure": "a calculated one from the Materials Project"}, "ground_state": {"method": "r²SCAN", "program": "our DFT code", "energy_above_hull_meV_per_atom": 0, "magnetic_order_without_4f_moments": "antiferromagnetic"}, "notes_on_the_results": {"notes": ["The static permittivity is too unsure to count as a result. A vibration at Γ is imaginary, at 79i cm⁻¹, so in r²SCAN the crystal would distort, unless zero-point motion or heat holds it. The ions' response holds only at a minimum. Moving the atoms along the vibration at 79i cm⁻¹ would lower the space group to I4/m, R-3 or C2/m, or further, depending on how its components are combined. As calculated, the static permittivity would be 33.1.", "The lowest optical vibration's kinetic energy is 100% O, and the highest one's 100% O.", "Where the gap without exact exchange is narrow or closed, as it is here, HSE06's electronic permittivity can be far off.", "Whether it has a gap depends on its magnetic state, since it is a metal in at least one other that was tried.", "The structure's symmetry forbids piezoelectricity.", "For comparison, the crystal was relaxed again and calculated wholly in PBEsol, with a U of 3.5 eV on Ru. Its volume there is 1.9% smaller. Its gap on the k-mesh is then 1.06 eV. That gives a mean electronic permittivity of 6.18 and no firm static one, with the lowest vibration at 99i cm⁻¹. That relaxation, and any run in PBEsol with phonons or Berry phases, count in this record's times, but not in its values.", "The remaining notes are on the crystal's structure and ground state.", "Without a U, the gap in r²SCAN of a compound with moments on an open d shell can be several times too narrow.", "The ground state leaves out spin–orbit coupling, which is strong on Ru, and can change or remove the moments, and with them the order and any gap."]}, "run_times": {"this_property": ["Our DFT code, r²SCAN finite-difference Γ-point phonons with their ground state (20 atoms, 72 k-points, spin-polarised): 9.8 min on 16 vCPUs (Intel Xeon).", "Our DFT code, r²SCAN single point with Berry-phase polarisation, 13 runs (20 atoms, 180 k-points, spin-polarised): 15 to 89 s each on 16 vCPUs (Intel Xeon), summing to 10 min.", "Our DFT code, HSE06 single point (20 atoms, 36 k-points, spin-polarised): 5.5 min on 16 vCPUs (Intel Xeon).", "Our DFT code, HSE06 DFPT permittivity and Born charges with their ground state (20 atoms, 36 k-points, 144-point k-mesh for the field's response in a reduced basis, 2×2×2 k-mesh for the exact exchange in that response, spin-polarised): 75 min on 32 vCPUs (Intel Xeon).", "Our DFT code, PBEsol+U single point, 2 runs (20 atoms, spin-polarised): 18 s (150 k-points) and 30 s (36 k-points) on 4 vCPUs.", "Our DFT code, PBEsol+U relaxation (20 atoms, 36 k-points, spin-polarised, 5 steps): 48 s on 4 vCPUs (AMD EPYC).", "Our DFT code, PBEsol+U single point with band energies, 3 runs (20 atoms, 150 k-points, spin-polarised): from 14 s (bands at 32 k-points) to 26 s (bands at 66 k-points) on 16 vCPUs (Intel Xeon), summing to 56 s.", "Our DFT code, PBEsol+U DFPT Γ-point phonons, permittivity and Born charges with their ground state (20 atoms, 72 k-points, 144-point k-mesh for the field's response in a reduced basis, spin-polarised): 21 min on 16 vCPUs (Intel Xeon).", "Together these used 53 vCPU-hours."]}}